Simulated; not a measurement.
{"formula": "ScZrCo2", "space_group": "P4/mmm", "property": "optical response and colour of a metal", "method": {"name": "r²SCAN", "program": "dft", "known_error": "In our tests on 21 metals, its reflectance near 633 nm missed the measured one by 4 percentage points in the median, but by 19 to 28 in copper, TiN and AuAl₂, and in an earlier test by 38 in VN."}, "notes": ["The spectrum is that of independent particles, without local fields or spin–orbit coupling. The free electrons' damping isn't calculated, but taken as 0.1 eV. The transitions between bands are smeared by 0.1 eV, and their lifetimes, which would smooth peaks and dips, are left out.", "A reflectance is a flat surface's at normal incidence, and the colour is that of its mirror reflection in daylight. They and ε are means over polarisations. The film is free-standing and has that mean ε, and the sunlight is AM1.5G. The sphere is far smaller than the wavelength, and a value for a range is a mean over photon energy.", "These are the figures of the magnetic order that is given, and can change much with that order. The plasma energy and colour can be far off if the moments are false.", "The lowest plasmon is taken as the first energy at which ε₁ rises through zero with an ε₂ under 2, or under 5 if that zero is sharp. The strongest peak of energy loss can lie far higher. Over 8 eV ε₁ often grazes zero, so the plasmon can be many eV wide, and another zero could have counted. Its energy hasn't been tested against measurement.", "The remaining notes are on the crystal's structure and ground state.", "r²SCAN puts the magnetic metals Cr, Fe and Co too low in energy beside many of their compounds, so one that has been made can seem unstable, most of all where that element is among its competing phases.", "r²SCAN can give a metal moments that are too large, or that the real one lacks, and can choose the wrong order."], "structure": {"cell": {"a": 3.181, "c": 6.36}, "sites": [["Sc", "1a", 0, 0, 0], ["Zr", "1b", 0, 0, 0.5], ["Co", "2h", 0.5, 0.5, 0.2564]], "relaxed_in": "r²SCAN", "starting_structure": "a guess, made by putting other elements into a known structure and scaling its cell"}, "values": {"unscreened_plasma_energy_of_free_electrons_eV": 4.54, "polarisation_of_plasmon_and_onset": "none, as they are those of the mean ε", "lowest_plasmon_eV": 14.04, "interband_onset_eV": null, "reflectance_percent": {"450 nm": 51, "550 nm": 47, "633 nm": 45, "650 nm": 45}, "permittivity_at_633_nm": {"ε1": 10, "ε2": 16}, "interband_ε2": {"0.5 eV": 26, "0.75 eV": 13, "1 eV": 8.8, "1.25 eV": 9.2, "1.5 eV": 15, "2 eV": 16, "3 eV": 19, "5 eV": 10}, "colour_CIELAB": {"L*": 74, "a*": 0, "b*": -4, "C*": 4}, "sunlight_absorbed_by_an_opaque_piece_percent": 50, "daylight_through_a_10_nm_film_percent": 24, "width_of_hyperbolic_range_eV": 0.0, "absorption_of_a_small_sphere_in_water_um2_per_um3": {"400 to 700 nm": 10, "700 to 1350 nm": 7.0}, "mean_interband_ε2_from_800_to_2500_nm": 13}, "ground_state": {"method": "r²SCAN", "program": "dft", "energy_above_hull_meV_per_atom": 7, "magnetic_order": "ferromagnetic"}, "notes_on_the_results": {"notes": ["The free electrons' plasma energy is 4.54 eV (4.6 across c and 4.5 along c). The mean ε₁ first rises through zero at 1.09 eV, but with an ε₂ of 9.6 that is too damped to count as a plasmon. The lowest zero that is sharp, or has little loss, is the plasmon at 14.04 eV.", "Up to 8 eV, the mean ε₂ of the transitions between bands has a local peak of 21 at 2.8 eV. It is already over 1 at 0.3 eV, the lowest energy that is looked at, so no onset is given. A clear window, in which it stays under 1 just above the plasmon, is looked for only where the plasmon lies under 5 eV.", "Between 0.5 and 5 eV, a small sphere of it in water absorbs with its most prominent peak at 1.06 eV, where its cross-section for each volume is 11 μm² per μm³ and ε is −2.6 + 9.7i for the polarisation that absorbs most. By 5 eV that cross-section has risen further, to 50. The sphere's plasmon needs ε₁ near −3.5 and a small ε₂.", "From 1.05 eV to 1.11 eV, ε₁ is negative for one polarisation and positive for another. But to count as hyperbolic it has to be larger in size than ε₂ in both, and no such range is 0.05 eV wide. Within that stretch it comes nearest at 1.08 eV, where ε is −1.6 + 9.5i across c and 1.7 + 10i along c.", "The remaining notes are on the crystal's structure and ground state.", "The crystal lies 7 meV per atom above another structure of this formula, one from the Materials Project in space group Fm-3m."]}, "run_times": {"this_property": ["r²SCAN single point with independent-particle optics (4 atoms, 3,150 k-points, 1,575-point k-mesh for the optics, 72 bands, k·p interpolation between the k-points, spin-polarised): 2.7 min on 4 vCPUs (Intel Xeon)."]}}